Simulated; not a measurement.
{"series": "A film of a wurtzite-type crystal (0001), 8 cation planes thick, at the polar bulk's lattice, between Pt(110) electrodes", "what_changes": "the film", "about": "These values are gathered from the members' own records, and the series may have further members that aren't given here. A pair of members is compared in the methods that have both. The methods disagree on it if two put it in opposite orders, each by more than any stated margin, and it's otherwise too close to tell if one is within that margin. Signs are counted likewise. A percentage is null where the mean size is within the margin. Agreement between methods doesn't show that they're right.", "quantities": [{"quantity": "the electron barrier at the top electrode, with the polarisation pointing towards it, with HSE06's band edges, in eV", "methods_and_checks": ["Each is a shorted, periodic stack at 0 K, relaxed in r²SCAN+rVV10 in VASP from one domain, with interfaces that the learned potential PET-MAD proposed. The other methods are single points on that structure. The electrodes are strained onto the film, by amounts and in cells that can differ between members. An alloy is one ordered arrangement. A stack with an electrode of pure Fe, Co or Ni has collinear spin, and any other has no spin, even if it's magnetic. A barrier is the distance from the Fermi level to the film's band edge, extrapolated to its outermost cations along the straight line of the electrostatic potential at its middle's atoms, whose slope is the field. In a polar (001) fluorite that line is fitted with a tail from each face, which falls to 31% a plane, so its field is the one that the middle would have without the faces' distortions. The values with HSE06's edges are r²SCAN+rVV10's, moved by HSE06's shift of the edge in the film's bulk, so for one bulk their changes are r²SCAN+rVV10's own. These ideal interfaces miss our marks against measured ones, which are rough, oxidised and full of defects. Our 52 barriers with HSE06's edges are a mean of 0.6 eV (28%) off, counting three that we couldn't calculate as wholly wrong, and their changes between electrodes 0.47 eV (94%), with 71% of signs right. In GaN the Fermi level always came out too near the valence band, by up to 1.2 eV. In our own tests, HSE06 in the whole stack differed from its edges alone by a mean of 0.15 eV, and by up to 0.7 (25%). An electrode twice as thick moved two stacks' barriers by up to 0.07 eV (3%), and Quantum ESPRESSO matched VASP's PBEsol barriers to a mean of 0.01 eV (under 1%). Faces of nearly the same energy can have very different barriers, and the search can miss a lower one. Between HfO₂, Hf₀.₅Zr₀.₅O₂ and ZrO₂ on one electrode, beyond the usual shift between those films, 30% of the barriers differed by over 0.25 eV (14% of their mean), and the worst by 2.5 eV, which can reverse the change on switching. So such a difference may come from the face that was found, and not from the film or electrode."], "members": [{"member": "AlN", "note": "Its cell has 42 Å², with an electrode strained by up to 3%. It has doubts on a distorted electrode.", "HSE06's edges on r²SCAN+rVV10's line-up": 3.5}, {"member": "Al₀.₆₇Sc₀.₃₃N", "note": "Its cell has 83 Å², with an electrode strained by up to 7%.", "HSE06's edges on r²SCAN+rVV10's line-up": 2.15}]}, {"quantity": "the electron barrier at the top electrode, with the polarisation pointing towards it, in eV", "methods_and_checks": ["Each is a shorted, periodic stack at 0 K, relaxed in r²SCAN+rVV10 in VASP from one domain, with interfaces that the learned potential PET-MAD proposed. The other methods are single points on that structure. The electrodes are strained onto the film, by amounts and in cells that can differ between members. An alloy is one ordered arrangement. A stack with an electrode of pure Fe, Co or Ni has collinear spin, and any other has no spin, even if it's magnetic. A barrier is the distance from the Fermi level to the film's band edge, extrapolated to its outermost cations along the straight line of the electrostatic potential at its middle's atoms, whose slope is the field. In a polar (001) fluorite that line is fitted with a tail from each face, which falls to 31% a plane, so its field is the one that the middle would have without the faces' distortions. These ideal interfaces miss our marks against measured ones, which are rough, oxidised and full of defects. Our 52 barriers with HSE06's edges are a mean of 0.6 eV (28%) off, counting three that we couldn't calculate as wholly wrong, and their changes between electrodes 0.47 eV (94%), with 71% of signs right. In GaN the Fermi level always came out too near the valence band, by up to 1.2 eV. In our own tests, HSE06 in the whole stack differed from its edges alone by a mean of 0.15 eV, and by up to 0.7 (25%). An electrode twice as thick moved two stacks' barriers by up to 0.07 eV (3%), and Quantum ESPRESSO matched VASP's PBEsol barriers to a mean of 0.01 eV (under 1%). Faces of nearly the same energy can have very different barriers, and the search can miss a lower one. Between HfO₂, Hf₀.₅Zr₀.₅O₂ and ZrO₂ on one electrode, beyond the usual shift between those films, 30% of the barriers differed by over 0.25 eV (14% of their mean), and the worst by 2.5 eV, which can reverse the change on switching. So such a difference may come from the face that was found, and not from the film or electrode."], "members": [{"member": "AlN", "note": "Its cell has 42 Å², with an electrode strained by up to 3%. It has doubts on a distorted electrode.", "r²SCAN+rVV10": 3.41, "PBEsol": 2.9, "LDA": 2.99, "RPBE": 2.97, "TASK": 4.33}, {"member": "Al₀.₆₇Sc₀.₃₃N", "note": "Its cell has 83 Å², with an electrode strained by up to 7%.", "r²SCAN+rVV10": 1.81, "PBEsol": 1.5, "LDA": 1.46, "RPBE": 1.6, "TASK": 2.29}], "agreement": {"margin": 0.05, "all methods": {"on_each_member's_sign": {"agree": 2, "disagree": 0}, "on_each_pair's_order": {"agree": 1, "disagree": 0}}, "PBEsol against r²SCAN+rVV10": {"on_each_member's_sign": {"agree": 2, "disagree": 0}, "on_each_pair's_order": {"agree": 1, "disagree": 0}, "mean_difference": -0.41, "mean_absolute_difference_as_percent_of_the_mean_size": 15.7, "mean_absolute_difference_in_changes_between_members_as_percent_of_their_mean_size": 12.5}, "LDA against r²SCAN+rVV10": {"on_each_member's_sign": {"agree": 2, "disagree": 0}, "on_each_pair's_order": {"agree": 1, "disagree": 0}, "mean_difference": -0.385, "mean_absolute_difference_as_percent_of_the_mean_size": 14.8, "mean_absolute_difference_in_changes_between_members_as_percent_of_their_mean_size": 4.4}, "RPBE against r²SCAN+rVV10": {"on_each_member's_sign": {"agree": 2, "disagree": 0}, "on_each_pair's_order": {"agree": 1, "disagree": 0}, "mean_difference": -0.325, "mean_absolute_difference_as_percent_of_the_mean_size": 12.5, "mean_absolute_difference_in_changes_between_members_as_percent_of_their_mean_size": 14.4}, "TASK against r²SCAN+rVV10": {"on_each_member's_sign": {"agree": 2, "disagree": 0}, "on_each_pair's_order": {"agree": 1, "disagree": 0}, "mean_difference": 0.7, "mean_absolute_difference_as_percent_of_the_mean_size": 26.8, "mean_absolute_difference_in_changes_between_members_as_percent_of_their_mean_size": 27.5}}}, {"quantity": "the electron barrier at the top electrode, with the polarisation pointing away from it, with HSE06's band edges, in eV", "methods_and_checks": ["Each is a shorted, periodic stack at 0 K, relaxed in r²SCAN+rVV10 in VASP from one domain, with interfaces that the learned potential PET-MAD proposed. The other methods are single points on that structure. The electrodes are strained onto the film, by amounts and in cells that can differ between members. An alloy is one ordered arrangement. A stack with an electrode of pure Fe, Co or Ni has collinear spin, and any other has no spin, even if it's magnetic. A barrier is the distance from the Fermi level to the film's band edge, extrapolated to its outermost cations along the straight line of the electrostatic potential at its middle's atoms, whose slope is the field. In a polar (001) fluorite that line is fitted with a tail from each face, which falls to 31% a plane, so its field is the one that the middle would have without the faces' distortions. The values with HSE06's edges are r²SCAN+rVV10's, moved by HSE06's shift of the edge in the film's bulk, so for one bulk their changes are r²SCAN+rVV10's own. These ideal interfaces miss our marks against measured ones, which are rough, oxidised and full of defects. Our 52 barriers with HSE06's edges are a mean of 0.6 eV (28%) off, counting three that we couldn't calculate as wholly wrong, and their changes between electrodes 0.47 eV (94%), with 71% of signs right. In GaN the Fermi level always came out too near the valence band, by up to 1.2 eV. In our own tests, HSE06 in the whole stack differed from its edges alone by a mean of 0.15 eV, and by up to 0.7 (25%). An electrode twice as thick moved two stacks' barriers by up to 0.07 eV (3%), and Quantum ESPRESSO matched VASP's PBEsol barriers to a mean of 0.01 eV (under 1%). Faces of nearly the same energy can have very different barriers, and the search can miss a lower one. Between HfO₂, Hf₀.₅Zr₀.₅O₂ and ZrO₂ on one electrode, beyond the usual shift between those films, 30% of the barriers differed by over 0.25 eV (14% of their mean), and the worst by 2.5 eV, which can reverse the change on switching. So such a difference may come from the face that was found, and not from the film or electrode."], "members": [{"member": "AlN", "note": "Its cell has 42 Å², with an electrode strained by up to 3%. It has doubts on a distorted electrode.", "HSE06's edges on r²SCAN+rVV10's line-up": 3.66}, {"member": "Al₀.₆₇Sc₀.₃₃N", "note": "Its cell has 83 Å², with an electrode strained by up to 7%.", "HSE06's edges on r²SCAN+rVV10's line-up": 2.31}]}, {"quantity": "the electron barrier at the top electrode, with the polarisation pointing away from it, in eV", "methods_and_checks": ["Each is a shorted, periodic stack at 0 K, relaxed in r²SCAN+rVV10 in VASP from one domain, with interfaces that the learned potential PET-MAD proposed. The other methods are single points on that structure. The electrodes are strained onto the film, by amounts and in cells that can differ between members. An alloy is one ordered arrangement. A stack with an electrode of pure Fe, Co or Ni has collinear spin, and any other has no spin, even if it's magnetic. A barrier is the distance from the Fermi level to the film's band edge, extrapolated to its outermost cations along the straight line of the electrostatic potential at its middle's atoms, whose slope is the field. In a polar (001) fluorite that line is fitted with a tail from each face, which falls to 31% a plane, so its field is the one that the middle would have without the faces' distortions. These ideal interfaces miss our marks against measured ones, which are rough, oxidised and full of defects. Our 52 barriers with HSE06's edges are a mean of 0.6 eV (28%) off, counting three that we couldn't calculate as wholly wrong, and their changes between electrodes 0.47 eV (94%), with 71% of signs right. In GaN the Fermi level always came out too near the valence band, by up to 1.2 eV. In our own tests, HSE06 in the whole stack differed from its edges alone by a mean of 0.15 eV, and by up to 0.7 (25%). An electrode twice as thick moved two stacks' barriers by up to 0.07 eV (3%), and Quantum ESPRESSO matched VASP's PBEsol barriers to a mean of 0.01 eV (under 1%). Faces of nearly the same energy can have very different barriers, and the search can miss a lower one. Between HfO₂, Hf₀.₅Zr₀.₅O₂ and ZrO₂ on one electrode, beyond the usual shift between those films, 30% of the barriers differed by over 0.25 eV (14% of their mean), and the worst by 2.5 eV, which can reverse the change on switching. So such a difference may come from the face that was found, and not from the film or electrode."], "members": [{"member": "AlN", "note": "Its cell has 42 Å², with an electrode strained by up to 3%. It has doubts on a distorted electrode.", "r²SCAN+rVV10": 3.56, "PBEsol": 3.04, "LDA": 3.15, "RPBE": 3.11, "TASK": 4.48}, {"member": "Al₀.₆₇Sc₀.₃₃N", "note": "Its cell has 83 Å², with an electrode strained by up to 7%.", "r²SCAN+rVV10": 1.97, "PBEsol": 1.64, "LDA": 1.61, "RPBE": 1.75, "TASK": 2.47}], "agreement": {"margin": 0.05, "all methods": {"on_each_member's_sign": {"agree": 2, "disagree": 0}, "on_each_pair's_order": {"agree": 1, "disagree": 0}}, "PBEsol against r²SCAN+rVV10": {"on_each_member's_sign": {"agree": 2, "disagree": 0}, "on_each_pair's_order": {"agree": 1, "disagree": 0}, "mean_difference": -0.425, "mean_absolute_difference_as_percent_of_the_mean_size": 15.4, "mean_absolute_difference_in_changes_between_members_as_percent_of_their_mean_size": 11.9}, "LDA against r²SCAN+rVV10": {"on_each_member's_sign": {"agree": 2, "disagree": 0}, "on_each_pair's_order": {"agree": 1, "disagree": 0}, "mean_difference": -0.385, "mean_absolute_difference_as_percent_of_the_mean_size": 13.9, "mean_absolute_difference_in_changes_between_members_as_percent_of_their_mean_size": 3.1}, "RPBE against r²SCAN+rVV10": {"on_each_member's_sign": {"agree": 2, "disagree": 0}, "on_each_pair's_order": {"agree": 1, "disagree": 0}, "mean_difference": -0.335, "mean_absolute_difference_as_percent_of_the_mean_size": 12.1, "mean_absolute_difference_in_changes_between_members_as_percent_of_their_mean_size": 14.5}, "TASK against r²SCAN+rVV10": {"on_each_member's_sign": {"agree": 2, "disagree": 0}, "on_each_pair's_order": {"agree": 1, "disagree": 0}, "mean_difference": 0.71, "mean_absolute_difference_as_percent_of_the_mean_size": 25.7, "mean_absolute_difference_in_changes_between_members_as_percent_of_their_mean_size": 26.4}}}, {"quantity": "the upward polarisation in the film's middle, as a share of the bulk's at the same strain, after relaxing from the upward state", "methods_and_checks": ["Each is a shorted, periodic stack at 0 K, relaxed in r²SCAN+rVV10 in VASP from one domain, with interfaces that the learned potential PET-MAD proposed. The other methods are single points on that structure. The electrodes are strained onto the film, by amounts and in cells that can differ between members. An alloy is one ordered arrangement. A stack with an electrode of pure Fe, Co or Ni has collinear spin, and any other has no spin, even if it's magnetic. The barriers' changes on switching also miss our mark. Eight are a mean of 0.7 eV (130%) from measured ones, which is worse than guessing no change. SrRuO₃'s screening length on BaTiO₃ is 2.1 and 3.4 times two measured ones. An electrode twice as thick moved two stacks' changes by 0.05 eV (14 and 10%). Faces of nearly the same energy can have very different barriers, and the search can miss a lower one. Between HfO₂, Hf₀.₅Zr₀.₅O₂ and ZrO₂ on one electrode, beyond the usual shift between those films, 30% of the barriers differed by over 0.25 eV (14% of their mean), and the worst by 2.5 eV, which can reverse the change on switching. So such a difference may come from the face that was found, and not from the film or electrode."], "members": [{"member": "AlN", "note": "Its cell has 42 Å², with an electrode strained by up to 3%. It has doubts on a distorted electrode.", "r²SCAN+rVV10": 1.0}, {"member": "Al₀.₆₇Sc₀.₃₃N", "note": "Its cell has 83 Å², with an electrode strained by up to 7%.", "r²SCAN+rVV10": 0.98}]}, {"quantity": "the top electrode's electron barrier with the polarisation pointing away from it, less that with it pointing towards it, in eV", "methods_and_checks": ["Each is a shorted, periodic stack at 0 K, relaxed in r²SCAN+rVV10 in VASP from one domain, with interfaces that the learned potential PET-MAD proposed. The other methods are single points on that structure. The electrodes are strained onto the film, by amounts and in cells that can differ between members. An alloy is one ordered arrangement. A stack with an electrode of pure Fe, Co or Ni has collinear spin, and any other has no spin, even if it's magnetic. A barrier is the distance from the Fermi level to the film's band edge, extrapolated to its outermost cations along the straight line of the electrostatic potential at its middle's atoms, whose slope is the field. In a polar (001) fluorite that line is fitted with a tail from each face, which falls to 31% a plane, so its field is the one that the middle would have without the faces' distortions. A cubic electrode on a perovskite starts from one registry in both polarities, and otherwise each polarity has its own lowest interfaces. A change in their bonding can outweigh the imperfect screening, and reverse the sign. The barriers' changes on switching also miss our mark. Eight are a mean of 0.7 eV (130%) from measured ones, which is worse than guessing no change. SrRuO₃'s screening length on BaTiO₃ is 2.1 and 3.4 times two measured ones. An electrode twice as thick moved two stacks' changes by 0.05 eV (14 and 10%). Faces of nearly the same energy can have very different barriers, and the search can miss a lower one. Between HfO₂, Hf₀.₅Zr₀.₅O₂ and ZrO₂ on one electrode, beyond the usual shift between those films, 30% of the barriers differed by over 0.25 eV (14% of their mean), and the worst by 2.5 eV, which can reverse the change on switching. So such a difference may come from the face that was found, and not from the film or electrode."], "members": [{"member": "AlN", "note": "Its cell has 42 Å², with an electrode strained by up to 3%. It has doubts on a distorted electrode."}, {"member": "Al₀.₆₇Sc₀.₃₃N", "note": "Its cell has 83 Å², with an electrode strained by up to 7%."}]}, {"quantity": "the top electrode's effective screening length, in Å", "methods_and_checks": ["Each is a shorted, periodic stack at 0 K, relaxed in r²SCAN+rVV10 in VASP from one domain, with interfaces that the learned potential PET-MAD proposed. The other methods are single points on that structure. The electrodes are strained onto the film, by amounts and in cells that can differ between members. An alloy is one ordered arrangement. A stack with an electrode of pure Fe, Co or Ni has collinear spin, and any other has no spin, even if it's magnetic. A barrier is the distance from the Fermi level to the film's band edge, extrapolated to its outermost cations along the straight line of the electrostatic potential at its middle's atoms, whose slope is the field. In a polar (001) fluorite that line is fitted with a tail from each face, which falls to 31% a plane, so its field is the one that the middle would have without the faces' distortions. The effective screening length is ε₀ times the barrier's change on switching, over the displacement field's. A cubic electrode on a perovskite starts from one registry in both polarities, and otherwise each polarity has its own lowest interfaces. A change in their bonding can outweigh the imperfect screening, and reverse the sign. The barriers' changes on switching also miss our mark. Eight are a mean of 0.7 eV (130%) from measured ones, which is worse than guessing no change. SrRuO₃'s screening length on BaTiO₃ is 2.1 and 3.4 times two measured ones. An electrode twice as thick moved two stacks' changes by 0.05 eV (14 and 10%). Faces of nearly the same energy can have very different barriers, and the search can miss a lower one. Between HfO₂, Hf₀.₅Zr₀.₅O₂ and ZrO₂ on one electrode, beyond the usual shift between those films, 30% of the barriers differed by over 0.25 eV (14% of their mean), and the worst by 2.5 eV, which can reverse the change on switching. So such a difference may come from the face that was found, and not from the film or electrode."], "members": [{"member": "AlN", "note": "Its cell has 42 Å², with an electrode strained by up to 3%. It has doubts on a distorted electrode.", "r²SCAN+rVV10": 0.005}, {"member": "Al₀.₆₇Sc₀.₃₃N", "note": "Its cell has 83 Å², with an electrode strained by up to 7%."}]}, {"quantity": "the field along the polarisation, in MV/cm", "methods_and_checks": ["Each is a shorted, periodic stack at 0 K, relaxed in r²SCAN+rVV10 in VASP from one domain, with interfaces that the learned potential PET-MAD proposed. The other methods are single points on that structure. The electrodes are strained onto the film, by amounts and in cells that can differ between members. An alloy is one ordered arrangement. A stack with an electrode of pure Fe, Co or Ni has collinear spin, and any other has no spin, even if it's magnetic. A barrier is the distance from the Fermi level to the film's band edge, extrapolated to its outermost cations along the straight line of the electrostatic potential at its middle's atoms, whose slope is the field. In a polar (001) fluorite that line is fitted with a tail from each face, which falls to 31% a plane, so its field is the one that the middle would have without the faces' distortions. A cubic electrode on a perovskite starts from one registry in both polarities, and otherwise each polarity has its own lowest interfaces. A change in their bonding can outweigh the imperfect screening, and reverse the sign. The barriers' changes on switching also miss our mark. Eight are a mean of 0.7 eV (130%) from measured ones, which is worse than guessing no change. SrRuO₃'s screening length on BaTiO₃ is 2.1 and 3.4 times two measured ones. An electrode twice as thick moved two stacks' changes by 0.05 eV (14 and 10%). Faces of nearly the same energy can have very different barriers, and the search can miss a lower one. Between HfO₂, Hf₀.₅Zr₀.₅O₂ and ZrO₂ on one electrode, beyond the usual shift between those films, 30% of the barriers differed by over 0.25 eV (14% of their mean), and the worst by 2.5 eV, which can reverse the change on switching. So such a difference may come from the face that was found, and not from the film or electrode."], "members": [{"member": "AlN", "note": "Its cell has 42 Å², with an electrode strained by up to 3%. It has doubts on a distorted electrode.", "PBEsol": -0.79, "LDA": -0.9, "RPBE": -0.79, "TASK": -0.91}, {"member": "Al₀.₆₇Sc₀.₃₃N", "note": "Its cell has 83 Å², with an electrode strained by up to 7%."}]}]}